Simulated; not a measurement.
{"formula": "V3MnFe2", "space_group": "P4/mmm", "property": "optical response and colour of a metal", "method": {"name": "r²SCAN", "program": "dft", "known_error": "In our tests on 21 metals, its reflectance near 633 nm missed the measured one by 4 percentage points in the median, but by 19 to 28 in copper, TiN and AuAl₂, and in an earlier test by 38 in VN."}, "notes": ["The spectrum is that of independent particles, without local fields or spin–orbit coupling. The free electrons' damping isn't calculated, but taken as 0.1 eV. The transitions between bands are smeared by 0.1 eV, and their lifetimes, which would smooth peaks and dips, are left out.", "A reflectance is a flat surface's at normal incidence, and the colour is that of its mirror reflection in daylight. They and ε are means over polarisations. The film is free-standing and has that mean ε, and the sunlight is AM1.5G. The sphere is far smaller than the wavelength, and a value for a range is a mean over photon energy. The dip is the lowest clear local minimum from 390 to 750 nm, and its place is only rough.", "These are the figures of the magnetic order that is given, and can change much with that order. The plasma energy and colour can be far off if the moments are false.", "The lowest plasmon is taken as the first energy at which ε₁ rises through zero with an ε₂ under 2, or under 5 if that zero is sharp. The strongest peak of energy loss can lie far higher. Over 8 eV ε₁ often grazes zero, so the plasmon can be many eV wide, and another zero could have counted. Its energy hasn't been tested against measurement.", "The remaining notes are on the crystal's structure and ground state.", "r²SCAN puts the magnetic metals Cr, Fe and Co too low in energy beside many of their compounds, so one that has been made can seem unstable, most of all where that element is among its competing phases.", "r²SCAN can give a metal moments that are too large, or that the real one lacks, and can choose the wrong order.", "r²SCAN's large moments on V made several metals' volumes over 5% too large in our tests."], "structure": {"cell": {"a": 2.969, "c": 8.936}, "sites": [["V", "1a", 0, 0, 0], ["V", "2g", 0, 0, 0.3297], ["Mn", "1d", 0.5, 0.5, 0.5], ["Fe", "2h", 0.5, 0.5, 0.167]], "relaxed_in": "r²SCAN", "starting_structure": "a calculated one from the Alexandria database"}, "values": {"unscreened_plasma_energy_of_free_electrons_eV": 4.45, "least_unscreened_plasma_energy_over_polarisations_eV": 4.19, "polarisation_of_plasmon_and_onset": "none, as they are those of the mean ε", "lowest_plasmon_eV": 15.71, "interband_onset_eV": null, "reflectance_percent": {"450 nm": 50, "550 nm": 48, "633 nm": 48, "650 nm": 48}, "permittivity_at_633_nm": {"ε1": 5.2, "ε2": 18}, "dip_in_reflectance": {"wavelength_nm": 600, "reflectance_percent": 47}, "interband_ε2": {"0.5 eV": 85, "0.75 eV": 48, "1 eV": 25, "1.25 eV": 20, "1.5 eV": 19, "2 eV": 17, "3 eV": 25, "5 eV": 10}, "colour_CIELAB": {"L*": 75, "a*": 1, "b*": -2, "C*": 2}, "sunlight_absorbed_by_an_opaque_piece_percent": 43, "daylight_through_a_10_nm_film_percent": 24, "width_of_hyperbolic_range_eV": 0.0, "absorption_of_a_small_sphere_in_water_um2_per_um3": {"400 to 700 nm": 11, "700 to 1350 nm": 6.4}, "mean_interband_ε2_from_800_to_2500_nm": 38}, "ground_state": {"method": "r²SCAN", "program": "dft", "energy_above_hull_meV_per_atom": 29, "magnetic_order": "ferrimagnetic"}, "notes_on_the_results": {"notes": ["The free electrons' plasma energy is 4.45 eV (4.6 across c and 4.2 along c). The mean ε₁ first rises through zero at 1.45 eV, but with an ε₂ of 20 that is too damped to count as a plasmon. The lowest zero that is sharp, or has little loss, is the plasmon at 15.71 eV.", "Up to 8 eV, the mean ε₂ of the transitions between bands has local peaks of 25 at 3.0 eV and 5.2 at 7.2 eV. It is already over 1 at 0.3 eV, the lowest energy that is looked at, so no onset is given. A clear window, in which it stays under 1 just above the plasmon, is looked for only where the plasmon lies under 5 eV.", "At 633 nm, depending on the polarisation, it reflects 49% across c and 46% along c, a contrast of 2 points by the unrounded values.", "The absorption of a small sphere of it in water has no strong, clear peak between 0.5 and 5 eV, but rises to 48 μm² per μm³ by 5 eV. The sphere's plasmon needs ε₁ near −3.5 and a small ε₂.", "From 1.38 eV to 1.59 eV, ε₁ is negative for one polarisation and positive for another, and that is the widest of several such stretches. But to count as hyperbolic it has to be larger in size than ε₂ in both, and no such range is 0.05 eV wide. Within that stretch it comes nearest at 1.49 eV, where ε is 2.0 + 20i across c and −2.0 + 20i along c."]}, "run_times": {"this_property": ["r²SCAN single point with independent-particle optics (6 atoms, 1,152 k-points, 104 bands, k·p interpolation between the k-points, spin-polarised): 2.5 min on 4 vCPUs (AMD EPYC)."]}}